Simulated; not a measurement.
{"formula": "Sc3Ir2In3", "space_group": "P-62m", "property": "electric field gradients and quadrupole couplings", "method": {"name": "r²SCAN", "program": "dft", "known_error": "These runs use's own PAW data, which differ from the ground state's."}, "notes": ["The gradients are for atoms at rest. Vzz is the tensor's principal value of largest size. A coupling is the size of eQVzz/h, for the isotope's tabulated quadrupole moment Q (Stone, IAEA, INDC(NDS)-0833, 2021).", "Spin–orbit coupling is left out, which can move the gradients at and beside Ir and In. In our tests it moved some heavy elements' by next to nothing, and Bi's in Bi₂Se₃ by over half."], "caution": "Some of these results are doubtful; see the notes after them.", "values": {"sites": {"Sc": {"Vzz_1e21_V_per_m2": 5.3, "asymmetry": 0.31, "isotope": "45Sc", "quadrupole_coupling_size_MHz": 28.2, "highest_NQR_line_MHz": 5.98}, "Ir": {"Vzz_1e21_V_per_m2": 17.1, "asymmetry": 0.0, "Vzz_axis": "along c", "isotope": "191Ir", "quadrupole_coupling_size_MHz": 338, "highest_NQR_line_MHz": 169}, "In": {"Vzz_1e21_V_per_m2": -9.74, "asymmetry": 0.8, "isotope": "115In", "quadrupole_coupling_size_MHz": 182, "highest_NQR_line_MHz": 28.7}}}, "structure": {"cell": {"a": 7.499, "c": 3.241}, "sites": [["Sc", "3f", 0.4216, 0, 0], ["Ir", "2d", "1/3", "2/3", 0.5], ["In", "3g", 0.7655, 0, 0.5]], "relaxed_in": "r²SCAN", "starting_structure": "a calculated one from the Alexandria database"}, "ground_state": {"method": "r²SCAN", "program": "dft", "energy_above_hull_meV_per_atom": 12, "magnetic_order": "none"}, "notes_on_the_results": {"notes": ["At Ir, a coarser mesh of k-points changes the gradient by 14%.", "By Löwdin's projections in the DFT code, Ir's d orbitals hold 8.16 electrons, and dxy + dx²−y² − (dxz + dyz)/2 − dz² is +0.12, with z along the axis of Vzz. These counts move charge from anions to cations, so they compare only between sites with like neighbours, and to about 0.03 electron. A positive imbalance makes Vzz more positive, but uneven p orbitals, which aren't counted, often outweigh it.", "The gradient at Ir is less sure than the known error says.", "At Sc and In, a coarser mesh of k-points may change the gradient by up to a quarter, or by 0.04 × 10²¹ V/m² where it is small."]}, "run_times": {"this_property": ["r²SCAN single point with electric field gradients (8 atoms, 3,025 k-points): 2.3 min on 4 vCPUs (Intel Xeon).", "r²SCAN single point with electric field gradients on a coarser k-mesh as a check (8 atoms, 1,620 k-points): 77 s on 4 vCPUs (Intel Xeon).", "r²SCAN single point (8 atoms, 735 k-points): 26 s on 4 vCPUs (AMD EPYC).", "Together these used 16 vCPU-minutes."]}}